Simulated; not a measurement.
{"series": "Hf on In in In₂O₃", "what_changes": "the dopant's concentration, and with it the shape of its ordered array", "about": "These values are gathered from the members' own records, and the series may have further members that aren't given here. A pair of members is compared in the methods that have both. The methods disagree on it if two put it in opposite orders, each by more than any stated margin, and it's otherwise too close to tell if one is within that margin. Signs are counted likewise. A percentage is null where the mean size is within the margin. Agreement between methods doesn't show that they're right.", "quantities": [{"quantity": "free electrons for each dopant, with holes negative", "methods_and_checks": ["Plane-wave PAW calculations in VASP 6.6.1 (our patched build) of ordered supercells with the undoped lattice, on r²SCAN's structures (with rVV10 in a layered host), with no spin–orbit coupling. Our own script unfolds their bands onto the host's."], "members": [{"member": "1.56% of the In sites (4.8×10²⁰ cm⁻³)", "note": "It takes the site In 24d, beside 6 O. Another site or form lies close, and the other methods might prefer it. ", "r²SCAN": 1.0, "TASK": 1.0, "LAK": 1.0}, {"member": "3.12% of the In sites (9.5×10²⁰ cm⁻³)", "note": "It takes the site In 24d, beside 6 O. Another site or form lies close, and the other methods might prefer it. ", "HSE06": 1.0, "r²SCAN": 1.0, "TASK": 1.0, "LAK": 1.0}, {"member": "6.25% of the In sites (1.9×10²¹ cm⁻³)", "note": "It takes the site In 24d, beside 6 O. Another site or form lies close, and the other methods might prefer it. ", "HSE06": 1.0, "r²SCAN": 1.0, "TASK": 1.0, "LAK": 1.0}], "agreement": {"margin": 0.15, "all methods": {"on_each_member's_sign": {"agree": 3, "disagree": 0}, "on_each_pair's_order": {"agree": 0, "disagree": 0, "too_close_to_tell": 3}}, "TASK against r²SCAN": {"on_each_member's_sign": {"agree": 3, "disagree": 0}, "on_each_pair's_order": {"agree": 0, "disagree": 0, "too_close_to_tell": 3}, "mean_difference": 0.0, "mean_absolute_difference_as_percent_of_the_mean_size": 0.0, "mean_absolute_difference_in_changes_between_members_as_percent_of_their_mean_size": null}, "LAK against r²SCAN": {"on_each_member's_sign": {"agree": 3, "disagree": 0}, "on_each_pair's_order": {"agree": 0, "disagree": 0, "too_close_to_tell": 3}, "mean_difference": 0.0, "mean_absolute_difference_as_percent_of_the_mean_size": 0.0, "mean_absolute_difference_in_changes_between_members_as_percent_of_their_mean_size": null}, "HSE06 against r²SCAN": {"on_each_member's_sign": {"agree": 2, "disagree": 0}, "on_each_pair's_order": {"agree": 0, "disagree": 0, "too_close_to_tell": 1}, "mean_difference": 0.0, "mean_absolute_difference_as_percent_of_the_mean_size": 0.0, "mean_absolute_difference_in_changes_between_members_as_percent_of_their_mean_size": null}}}, {"quantity": "the change in the gap between the host's band edges, at the undoped lattice, in eV", "methods_and_checks": ["Plane-wave PAW calculations in VASP 6.6.1 (our patched build) of ordered supercells with the undoped lattice, on r²SCAN's structures (with rVV10 in a layered host), with no spin–orbit coupling. Our own script unfolds their bands onto the host's. None of these functionals has the carriers' dynamical screening, which narrows a real doped crystal's gap, and only the hybrid has part of their exchange. The gap's narrowing by carriers missed our check: for Si in β-Ga₂O₃ and Zn in GaAs, HSE06 gave only about 12% of that inferred from measurements, and the meta-GGAs about 5%. For 11 isovalent dopants in tetrahedral hosts and In₂O₃, HSE06's change of gap, with the lattice free, always had the measured sign, and a median error of 0.02 eV, or 18% (15 to 34% in the meta-GGAs). It missed our check on the differences between one host's dopants. The array's shape matters. For 147 dopants in two shapes of cell, scaled to one concentration, r²SCAN's change of gap differed by a median of 0.012 eV (28% of it), and for one in ten by over 0.04 eV, or more than its own size. The edges are the host's own, at 0.19 of the way from Γ to H and at Γ, and each is the mean of any states that the dopant splits, at one k-point of the cell. Its own states, a split-off one or another valley may lie further into the gap."], "members": [{"member": "1.56% of the In sites (4.8×10²⁰ cm⁻³)", "note": "It takes the site In 24d, beside 6 O. Another site or form lies close, and the other methods might prefer it. ", "r²SCAN": 0.036, "TASK": 0.021, "LAK": 0.039}, {"member": "3.12% of the In sites (9.5×10²⁰ cm⁻³)", "note": "It takes the site In 24d, beside 6 O. Another site or form lies close, and the other methods might prefer it. ", "HSE06": -0.007, "r²SCAN": 0.074, "TASK": 0.049, "LAK": 0.084}, {"member": "6.25% of the In sites (1.9×10²¹ cm⁻³)", "note": "It takes the site In 24d, beside 6 O. Another site or form lies close, and the other methods might prefer it. ", "HSE06": 0.012, "r²SCAN": 0.174, "TASK": 0.123, "LAK": 0.184}], "agreement": {"margin": 0.01, "all methods": {"on_each_member's_sign": {"agree": 2, "disagree": 0, "too_close_to_tell": 1}, "on_each_pair's_order": {"agree": 3, "disagree": 0}}, "TASK against r²SCAN": {"on_each_member's_sign": {"agree": 3, "disagree": 0}, "on_each_pair's_order": {"agree": 3, "disagree": 0}, "mean_difference": -0.0303, "mean_absolute_difference_as_percent_of_the_mean_size": 32.0, "mean_absolute_difference_in_changes_between_members_as_percent_of_their_mean_size": 26.1}, "LAK against r²SCAN": {"on_each_member's_sign": {"agree": 3, "disagree": 0}, "on_each_pair's_order": {"agree": 3, "disagree": 0}, "mean_difference": 0.00767, "mean_absolute_difference_as_percent_of_the_mean_size": 8.1, "mean_absolute_difference_in_changes_between_members_as_percent_of_their_mean_size": 5.1}, "HSE06 against r²SCAN": {"on_each_member's_sign": {"agree": 1, "disagree": 0, "too_close_to_tell": 1}, "on_each_pair's_order": {"agree": 1, "disagree": 0}, "mean_difference": -0.121, "mean_absolute_difference_as_percent_of_the_mean_size": 98.0, "mean_absolute_difference_in_changes_between_members_as_percent_of_their_mean_size": 81.0}}}, {"quantity": "the change in the gap once the lattice is free, in eV", "methods_and_checks": ["Plane-wave PAW calculations in VASP 6.6.1 (our patched build) of ordered supercells with the undoped lattice, on r²SCAN's structures (with rVV10 in a layered host), with no spin–orbit coupling. Our own script unfolds their bands onto the host's. None of these functionals has the carriers' dynamical screening, which narrows a real doped crystal's gap, and only the hybrid has part of their exchange. The gap's narrowing by carriers missed our check: for Si in β-Ga₂O₃ and Zn in GaAs, HSE06 gave only about 12% of that inferred from measurements, and the meta-GGAs about 5%. For 11 isovalent dopants in tetrahedral hosts and In₂O₃, HSE06's change of gap, with the lattice free, always had the measured sign, and a median error of 0.02 eV, or 18% (15 to 34% in the meta-GGAs). It missed our check on the differences between one host's dopants. The array's shape matters. For 147 dopants in two shapes of cell, scaled to one concentration, r²SCAN's change of gap differed by a median of 0.012 eV (28% of it), and for one in ten by over 0.04 eV, or more than its own size. The edges are the host's own, at 0.19 of the way from Γ to H and at Γ, and each is the mean of any states that the dopant splits, at one k-point of the cell. Its own states, a split-off one or another valley may lie further into the gap. To that is added the undoped host's change of gap, in r²SCAN, under the strain that would free the doped cell."], "members": [{"member": "1.56% of the In sites (4.8×10²⁰ cm⁻³)", "note": "It takes the site In 24d, beside 6 O. Another site or form lies close, and the other methods might prefer it. ", "r²SCAN": 0.027, "TASK": 0.012, "LAK": 0.03}, {"member": "3.12% of the In sites (9.5×10²⁰ cm⁻³)", "note": "It takes the site In 24d, beside 6 O. Another site or form lies close, and the other methods might prefer it. ", "HSE06": -0.025, "r²SCAN": 0.057, "TASK": 0.032, "LAK": 0.067}, {"member": "6.25% of the In sites (1.9×10²¹ cm⁻³)", "note": "It takes the site In 24d, beside 6 O. Another site or form lies close, and the other methods might prefer it. ", "HSE06": -0.022, "r²SCAN": 0.14, "TASK": 0.089, "LAK": 0.15}], "agreement": {"margin": 0.01, "all methods": {"on_each_member's_sign": {"agree": 1, "disagree": 2}, "on_each_pair's_order": {"agree": 2, "disagree": 0, "too_close_to_tell": 1}}, "TASK against r²SCAN": {"on_each_member's_sign": {"agree": 3, "disagree": 0}, "on_each_pair's_order": {"agree": 3, "disagree": 0}, "mean_difference": -0.0303, "mean_absolute_difference_as_percent_of_the_mean_size": 40.6, "mean_absolute_difference_in_changes_between_members_as_percent_of_their_mean_size": 31.9}, "LAK against r²SCAN": {"on_each_member's_sign": {"agree": 3, "disagree": 0}, "on_each_pair's_order": {"agree": 3, "disagree": 0}, "mean_difference": 0.00767, "mean_absolute_difference_as_percent_of_the_mean_size": 10.3, "mean_absolute_difference_in_changes_between_members_as_percent_of_their_mean_size": 6.2}, "HSE06 against r²SCAN": {"on_each_member's_sign": {"agree": 0, "disagree": 2}, "on_each_pair's_order": {"agree": 0, "disagree": 0, "too_close_to_tell": 1}, "mean_difference": -0.122, "mean_absolute_difference_as_percent_of_the_mean_size": 123.9, "mean_absolute_difference_in_changes_between_members_as_percent_of_their_mean_size": 96.4}}}, {"quantity": "the Fermi level's depth into the conduction band, in eV", "methods_and_checks": ["Plane-wave PAW calculations in VASP 6.6.1 (our patched build) of ordered supercells with the undoped lattice, on r²SCAN's structures (with rVV10 in a layered host), with no spin–orbit coupling. Our own script unfolds their bands onto the host's. The rise of the absorption edge, or of the Fermi level over the valence edge, missed our check: for 10 donors in oxides and GaN, HSE06's was always above the measured one, by a median of 0.24 eV, or 82%, and the meta-GGAs' by 0.23 to 0.29 eV. It had the right order in 39 of the 41 pairs of one lab's samples that differ by over 0.05 eV. Between two shapes of cell, for 120 donors and acceptors in r²SCAN, the dopant's effect on the Fermi level differed by a median of 0.006 eV (2% of its depth), and for one in ten by over 0.04 eV (9%). Its effect on the mass differed by under 4% of the mass for nine in ten."], "members": [{"member": "1.56% of the In sites (4.8×10²⁰ cm⁻³)", "note": "It takes the site In 24d, beside 6 O. Another site or form lies close, and the other methods might prefer it. ", "r²SCAN": 0.83, "TASK": 0.747, "LAK": 0.799}, {"member": "3.12% of the In sites (9.5×10²⁰ cm⁻³)", "note": "It takes the site In 24d, beside 6 O. Another site or form lies close, and the other methods might prefer it. ", "HSE06": 1.192, "r²SCAN": 1.172, "TASK": 1.083, "LAK": 1.137}, {"member": "6.25% of the In sites (1.9×10²¹ cm⁻³)", "note": "It takes the site In 24d, beside 6 O. Another site or form lies close, and the other methods might prefer it. ", "HSE06": 1.67, "r²SCAN": 1.593, "TASK": 1.509, "LAK": 1.561}], "agreement": {"margin": 0.03, "all methods": {"on_each_member's_sign": {"agree": 3, "disagree": 0}, "on_each_pair's_order": {"agree": 3, "disagree": 0}}, "TASK against r²SCAN": {"on_each_member's_sign": {"agree": 3, "disagree": 0}, "on_each_pair's_order": {"agree": 3, "disagree": 0}, "mean_difference": -0.0853, "mean_absolute_difference_as_percent_of_the_mean_size": 7.1, "mean_absolute_difference_in_changes_between_members_as_percent_of_their_mean_size": 0.8}, "LAK against r²SCAN": {"on_each_member's_sign": {"agree": 3, "disagree": 0}, "on_each_pair's_order": {"agree": 3, "disagree": 0}, "mean_difference": -0.0327, "mean_absolute_difference_as_percent_of_the_mean_size": 2.7, "mean_absolute_difference_in_changes_between_members_as_percent_of_their_mean_size": 0.5}, "HSE06 against r²SCAN": {"on_each_member's_sign": {"agree": 2, "disagree": 0}, "on_each_pair's_order": {"agree": 1, "disagree": 0}, "mean_difference": 0.0485, "mean_absolute_difference_as_percent_of_the_mean_size": 3.5, "mean_absolute_difference_in_changes_between_members_as_percent_of_their_mean_size": 13.5}}}, {"quantity": "the electrons' optical mass, in free electron masses", "methods_and_checks": ["Plane-wave PAW calculations in VASP 6.6.1 (our patched build) of ordered supercells with the undoped lattice, on r²SCAN's structures (with rVV10 in a layered host), with no spin–orbit coupling. Our own script unfolds their bands onto the host's. The masses missed our check against measured plasma energies: for 10 pairs of host and dopant, HSE06's median error was 32%, and the meta-GGAs' 19 to 34%. In HSE06, Mo in In₂O₃ got no mass, and counts as a miss. P in Ge was within 1%, Sn in In₂O₃ about 10% too light, C in GaAs 45% too heavy, and Nb in SrTiO₃ 65% too light. Two labs' masses for Al in ZnO themselves differ by a factor of 1.8. Between two shapes of cell, for 120 donors and acceptors in r²SCAN, the dopant's effect on the Fermi level differed by a median of 0.006 eV (2% of its depth), and for one in ten by over 0.04 eV (9%). Its effect on the mass differed by under 4% of the mass for nine in ten."], "members": [{"member": "1.56% of the In sites (4.8×10²⁰ cm⁻³)", "note": "It takes the site In 24d, beside 6 O. Another site or form lies close, and the other methods might prefer it. ", "r²SCAN": 0.333, "TASK": 0.349, "LAK": 0.339}, {"member": "3.12% of the In sites (9.5×10²⁰ cm⁻³)", "note": "It takes the site In 24d, beside 6 O. Another site or form lies close, and the other methods might prefer it. ", "HSE06": 0.376, "r²SCAN": 0.398, "TASK": 0.404, "LAK": 0.401}, {"member": "6.25% of the In sites (1.9×10²¹ cm⁻³)", "note": "It takes the site In 24d, beside 6 O. Another site or form lies close, and the other methods might prefer it. ", "HSE06": 0.443, "r²SCAN": 0.48, "TASK": 0.478, "LAK": 0.479}], "agreement": {"margin": 0.04, "all methods": {"on_each_member's_sign": {"agree": 3, "disagree": 0}, "on_each_pair's_order": {"agree": 3, "disagree": 0}}, "TASK against r²SCAN": {"on_each_member's_sign": {"agree": 3, "disagree": 0}, "on_each_pair's_order": {"agree": 3, "disagree": 0}, "mean_difference": 0.00667, "mean_absolute_difference_as_percent_of_the_mean_size": 2.0, "mean_absolute_difference_in_changes_between_members_as_percent_of_their_mean_size": 12.2}, "LAK against r²SCAN": {"on_each_member's_sign": {"agree": 3, "disagree": 0}, "on_each_pair's_order": {"agree": 3, "disagree": 0}, "mean_difference": 0.00267, "mean_absolute_difference_as_percent_of_the_mean_size": 0.8, "mean_absolute_difference_in_changes_between_members_as_percent_of_their_mean_size": 4.8}, "HSE06 against r²SCAN": {"on_each_member's_sign": {"agree": 2, "disagree": 0}, "on_each_pair's_order": {"agree": 1, "disagree": 0}, "mean_difference": -0.0295, "mean_absolute_difference_as_percent_of_the_mean_size": 6.7, "mean_absolute_difference_in_changes_between_members_as_percent_of_their_mean_size": 18.3}}}, {"quantity": "the electrons' optical mass over that of the undoped host's rigid bands with as many, less one, in %", "methods_and_checks": ["Plane-wave PAW calculations in VASP 6.6.1 (our patched build) of ordered supercells with the undoped lattice, on r²SCAN's structures (with rVV10 in a layered host), with no spin–orbit coupling. Our own script unfolds their bands onto the host's. Between two shapes of cell, for 120 donors and acceptors in r²SCAN, the dopant's effect on the Fermi level differed by a median of 0.006 eV (2% of its depth), and for one in ten by over 0.04 eV (9%). Its effect on the mass differed by under 4% of the mass for nine in ten."], "members": [{"member": "1.56% of the In sites (4.8×10²⁰ cm⁻³)", "note": "It takes the site In 24d, beside 6 O. Another site or form lies close, and the other methods might prefer it. ", "r²SCAN": 1.0, "TASK": 1.0, "LAK": 1.0}, {"member": "3.12% of the In sites (9.5×10²⁰ cm⁻³)", "note": "It takes the site In 24d, beside 6 O. Another site or form lies close, and the other methods might prefer it. ", "HSE06": 1.0, "r²SCAN": 2.0, "TASK": 2.0, "LAK": 2.0}, {"member": "6.25% of the In sites (1.9×10²¹ cm⁻³)", "note": "It takes the site In 24d, beside 6 O. Another site or form lies close, and the other methods might prefer it. ", "HSE06": 1.0, "r²SCAN": 4.0, "TASK": 4.0, "LAK": 4.0}], "agreement": {"margin": 8.0, "all methods": {"on_each_member's_sign": {"agree": 0, "disagree": 0, "too_close_to_tell": 3}, "on_each_pair's_order": {"agree": 0, "disagree": 0, "too_close_to_tell": 3}}, "TASK against r²SCAN": {"on_each_member's_sign": {"agree": 0, "disagree": 0, "too_close_to_tell": 3}, "on_each_pair's_order": {"agree": 0, "disagree": 0, "too_close_to_tell": 3}, "mean_difference": 0.0, "mean_absolute_difference_as_percent_of_the_mean_size": null, "mean_absolute_difference_in_changes_between_members_as_percent_of_their_mean_size": null}, "LAK against r²SCAN": {"on_each_member's_sign": {"agree": 0, "disagree": 0, "too_close_to_tell": 3}, "on_each_pair's_order": {"agree": 0, "disagree": 0, "too_close_to_tell": 3}, "mean_difference": 0.0, "mean_absolute_difference_as_percent_of_the_mean_size": null, "mean_absolute_difference_in_changes_between_members_as_percent_of_their_mean_size": null}, "HSE06 against r²SCAN": {"on_each_member's_sign": {"agree": 0, "disagree": 0, "too_close_to_tell": 2}, "on_each_pair's_order": {"agree": 0, "disagree": 0, "too_close_to_tell": 1}, "mean_difference": -2.0, "mean_absolute_difference_as_percent_of_the_mean_size": null, "mean_absolute_difference_in_changes_between_members_as_percent_of_their_mean_size": null}}}, {"quantity": "the rise of the vertical absorption edge with electrons, at the undoped lattice, in eV", "methods_and_checks": ["Plane-wave PAW calculations in VASP 6.6.1 (our patched build) of ordered supercells with the undoped lattice, on r²SCAN's structures (with rVV10 in a layered host), with no spin–orbit coupling. Our own script unfolds their bands onto the host's. None of these functionals has the carriers' dynamical screening, which narrows a real doped crystal's gap, and only the hybrid has part of their exchange. The rise of the absorption edge, or of the Fermi level over the valence edge, missed our check: for 10 donors in oxides and GaN, HSE06's was always above the measured one, by a median of 0.24 eV, or 82%, and the meta-GGAs' by 0.23 to 0.29 eV. It had the right order in 39 of the 41 pairs of one lab's samples that differ by over 0.05 eV."], "members": [{"member": "1.56% of the In sites (4.8×10²⁰ cm⁻³)", "note": "It takes the site In 24d, beside 6 O. Another site or form lies close, and the other methods might prefer it. ", "r²SCAN": 0.87, "TASK": 0.774, "LAK": 0.841}, {"member": "3.12% of the In sites (9.5×10²⁰ cm⁻³)", "note": "It takes the site In 24d, beside 6 O. Another site or form lies close, and the other methods might prefer it. ", "HSE06": 1.195, "r²SCAN": 1.257, "TASK": 1.146, "LAK": 1.231}, {"member": "6.25% of the In sites (1.9×10²¹ cm⁻³)", "note": "It takes the site In 24d, beside 6 O. Another site or form lies close, and the other methods might prefer it. ", "HSE06": 1.703, "r²SCAN": 1.789, "TASK": 1.657, "LAK": 1.765}], "agreement": {"margin": 0.03, "all methods": {"on_each_member's_sign": {"agree": 3, "disagree": 0}, "on_each_pair's_order": {"agree": 3, "disagree": 0}}, "TASK against r²SCAN": {"on_each_member's_sign": {"agree": 3, "disagree": 0}, "on_each_pair's_order": {"agree": 3, "disagree": 0}, "mean_difference": -0.113, "mean_absolute_difference_as_percent_of_the_mean_size": 8.7, "mean_absolute_difference_in_changes_between_members_as_percent_of_their_mean_size": 3.9}, "LAK against r²SCAN": {"on_each_member's_sign": {"agree": 3, "disagree": 0}, "on_each_pair's_order": {"agree": 3, "disagree": 0}, "mean_difference": -0.0263, "mean_absolute_difference_as_percent_of_the_mean_size": 2.0, "mean_absolute_difference_in_changes_between_members_as_percent_of_their_mean_size": 0.5}, "HSE06 against r²SCAN": {"on_each_member's_sign": {"agree": 2, "disagree": 0}, "on_each_pair's_order": {"agree": 1, "disagree": 0}, "mean_difference": -0.074, "mean_absolute_difference_as_percent_of_the_mean_size": 4.9, "mean_absolute_difference_in_changes_between_members_as_percent_of_their_mean_size": 4.5}}}, {"quantity": "the lattice's mean linear strain over the dopants' density, in Å³", "methods_and_checks": ["r²SCAN in VASP 6.6.1 (our patched build): the stress of an ordered supercell, relaxed at the undoped lattice, over the host's stiffness. Against measured lattices, for 17 dopants in Si, Ge, diamond, GaAs, GaSb and two oxides, the median error in the strain over the dopants' density was 0.25 Å³, or 9%, with every sign right, which passed our check. In those oxides, Nb's in SrTiO₃ was 1% too large, and Sn's in In₂O₃ 37% too small. It has no layered host."], "members": [{"member": "1.56% of the In sites (4.8×10²⁰ cm⁻³)", "note": "It takes the site In 24d, beside 6 O. Another site or form lies close, and the other methods might prefer it. ", "r²SCAN": 1.09}, {"member": "3.12% of the In sites (9.5×10²⁰ cm⁻³)", "note": "It takes the site In 24d, beside 6 O. Another site or form lies close, and the other methods might prefer it. ", "r²SCAN": 1.05}, {"member": "6.25% of the In sites (1.9×10²¹ cm⁻³)", "note": "It takes the site In 24d, beside 6 O. Another site or form lies close, and the other methods might prefer it. ", "r²SCAN": 1.04}]}]}